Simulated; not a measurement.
{"formula": "LaRh2GeN", "space_group": "Cmcm", "property": "band gap", "method": {"name": "HSE06, without phonons or spin–orbit coupling", "program": "dft", "known_error": "In our tests HSE06 closed several narrow gaps, of up to 0.3 eV, and an optical one of 0.75 eV. A zero can also be false where the real crystal has a lower symmetry."}, "notes": ["The calculation keeps the crystal's symmetry, so it could miss a gap that needs orbitals or charges to order, or atoms to pair."], "values": {"band_gap_eV": 0.0}, "structure": {"cell": {"a": 3.73, "b": 12.014, "c": 7.248}, "sites": [["La", "4c", 0, 0.4633, 0.25], ["Rh", "8f", 0, 0.1648, 0.0479], ["Ge", "4c", 0, 0.7314, 0.25], ["N", "4a", 0, 0, 0]], "relaxed_in": "r²SCAN", "starting_structure": "a calculated one from the Alexandria database"}, "ground_state": {"method": "r²SCAN", "program": "dft", "energy_above_hull_meV_per_atom": 74, "band_gap_eV": 0.0, "magnetic_order": "none"}, "run_times": {"this_property": ["HSE06 single point with band energies (10 atoms, 96 k-points, bands at 10 k-points): 29 s on 16 vCPUs (AMD EPYC).", "HSE06 single point (10 atoms, 96 k-points): 26 s on 16 vCPUs (AMD EPYC).", "Together these used 15 vCPU-minutes."]}}